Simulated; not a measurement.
{"formula": "La6As2PSe3", "space_group": "C2/m", "property": "relaxed structure and formation energy", "method": {"name": "r²SCAN+rVV10", "program": "dft"}, "notes": ["A learned potential took the relaxation's first steps, and DFT finished it. No distortion of lower symmetry was looked for, except any that an order of spins or orbitals brings, so the crystal may be unstable against one.", "The hull is built from a list of measured and predicted phases of these elements, in the same method. Most of those were relaxed by a learned potential and then loosely by DFT, which in a few left the potential's cell as it was.", "The states at the Fermi level are averaged over about 0.1 eV.", "A label such as La1 counts that element's sites, in the structure's order.", "The formation energy is relative to double hcp La, grey As, black P (measured enthalpies usually start from red P or else from white P, which lies higher) and trigonal Se.", "Our list of phases has no other structure of this formula, so none was compared."], "structure": {"cell": {"a": 18.852, "b": 4.309, "c": 8.658, "beta": 103.49}, "sites": [["La", "4i", 0.162, 0, 0.0859], ["La", "4i", 0.1682, 0, 0.5785], ["La", "4i", 0.4986, 0, 0.7612], ["As", "4i", 0.3335, 0, 0.6668], ["P", "2a", 0, 0, 0], ["Se", "2c", 0, 0, 0.5], ["Se", "4i", 0.3324, 0, 0.1665]], "relaxed_in": "r²SCAN+rVV10", "before_relaxation": {"source": "a calculated one from the Alexandria database", "space_group": "C2/m", "cell": {"a": 18.921, "b": 4.326, "c": 8.676, "beta": 103.58}, "sites": [["La", "4i", 0.1618, 0, 0.0856], ["La", "4i", 0.1681, 0, 0.5788], ["La", "4i", 0.4986, 0, 0.7621], ["As", "4i", 0.3334, 0, 0.6667], ["P", "2a", 0, 0, 0], ["Se", "2c", 0, 0, 0.5], ["Se", "4i", 0.3324, 0, 0.1665]]}}, "values": {"formation_energy_eV_per_atom": -2.115, "energy_above_hull_meV_per_atom": 0, "cohesive_energy_eV_per_atom": 5.71, "band_gap_eV": 0.0, "states_at_fermi_level_per_eV_per_atom": 0.39, "unenhanced_sommerfeld_coefficient_mJ_per_K2_per_mol_of_atoms": 0.93, "density_g_per_cm3": 6.08, "volume_Å3_per_atom": 28.5, "magnetic_order": "none", "dimensions_of_bonding": 3, "is_polar": false, "nearest_neighbours_Å": {"La–P": 2.97, "La–As": 3.02, "La–Se": 3.08}, "neighbours": {"La1": "1 P at 2.97 Å, 2 As at 3.02 Å and 3 Se (2 at 3.09 and 1 at 3.12 Å) [LaPAs₂Se₃ octahedron]", "La2": "3 As (2 at 3.02 and 1 at 3.03 Å) and 3 Se (1 at 3.08 and 2 at 3.09 Å) [LaAs₃Se₃ octahedron]", "La3": "2 P at 2.98 Å, 1 As at 3.03 Å and 3 Se (1 at 3.10 and 2 at 3.13 Å) [LaP₂AsSe₃ octahedron]", "As": "6 La (4 at 3.02 and 2 at 3.03 Å)", "P": "6 La (2 at 2.97 and 4 at 2.98 Å)", "Se1 and Se2": "6 La at 3.08 to 3.13 Å"}, "lowest_mixture_of_other_formulas": [{"formula": "La2AsSe", "space_group": "R-3m", "share_of_atoms": 0.667, "formation_energy_eV_per_atom": -2.109, "structure_is_by_analogy": true}, {"formula": "La2PSe", "space_group": "R-3m", "share_of_atoms": 0.333, "formation_energy_eV_per_atom": -2.127, "structure_is_from": "Alexandria"}], "energy_above_that_mixture_meV_per_atom": 0}, "notes_on_the_results": {"notes": ["Through its 2 As, 1 P and 3 Se, La1 shares edges with 12 La, and corners with 6 La (La–P/As/Se–La 178 to 180°). Through its 3 As and 3 Se, La2 shares edges with 12 La, and corners with 6 La (La–As/Se–La 178 to 180°). Through its 1 As, 2 P and 3 Se, La3 shares edges with 12 La, and corners with 6 La (La–P/As/Se–La 179 to 180°).", "No lower state came from starting with parallel spins."], "on_the_method": {"known_error": "On compounds with a large volume per atom in our tests, it missed measured formation enthalpies by 0.06 eV per atom and volumes by 1.7% on average. Its competing phases and elements may have used any of our builds. Put on one zero, their energies agreed within 0.13 meV per atom in nine of ten, but about one magnetic run in fifty ended in another state."}}, "run_times": {"relaxation_and_ground_state": ["The learned potential PET-MAD, first guess at the structure, which DFT may not use (12 atoms): 12 s on 4 vCPUs (AMD EPYC).", "r²SCAN+rVV10 single point (12 atoms, 36 k-points, spin-polarised): 24 s on 4 vCPUs (AMD EPYC).", "r²SCAN+rVV10 single point, 4 runs (12 atoms): from 8 s (96 k-points, light settings) to 22 s (288 k-points) on 16 vCPUs (AMD EPYC), summing to 57 s.", "r²SCAN+rVV10 relaxation (12 atoms, 135 k-points, 4 steps): 16 s on 16 vCPUs (AMD EPYC).", "r²SCAN+rVV10 single point with band energies (12 atoms, 135 k-points, bands at 196 k-points): 18 s on 16 vCPUs (AMD EPYC).", "Together these used 27 vCPU-minutes."]}}